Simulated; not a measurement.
{"formula": "InAl2N3", "space_group": "Cmc2_1", "property": "effective masses", "method": {"name": "r²SCAN without spin–orbit coupling or phonons, as the bare bands' conductivity masses, averaged over each edge's carriers at 300 K", "program": "The DFT code and BoltzTraP2 26.3.1", "known_error": "In our tests against HSE06 with spin–orbit coupling, r²SCAN's mean masses were 8% off for the electrons of 12 semiconductors and 13% off for the holes of nine, which were mostly too light."}, "notes": ["A carrier's mass is the harmonic mean over directions.", "The distance to the next band is the least at one k-point, among the states within 0.1 eV of the edge.", "The remaining notes are on the crystal's structure and ground state.", "The gap in r²SCAN is typically 20 to 30% too narrow, by our tests."], "values": {"electron_mass_mₑ": 0.28, "electron_masses_by_direction_mₑ": {"along b": 0.28, "along c": 0.28, "along a": 0.29}, "electron_density_of_states_mass_mₑ": 0.28, "effective_density_of_conduction_states_at_300_K_per_cm3": 3.7e+18, "conduction_bottom_at": "Γ", "distance_to_the_next_conduction_band_eV": 2.29, "hole_mass_mₑ": 1.6, "hole_masses_by_direction_mₑ": {"along c": 0.87, "along b": 2.8, "along a": 2.9}, "hole_density_of_states_mass_mₑ": 2.1, "effective_density_of_valence_states_at_300_K_per_cm3": 7.7e+19, "valence_top_at": "Γ", "distance_to_the_next_valence_band_eV": 0.0}, "structure": {"cell": {"a": 9.76, "b": 5.612, "c": 5.199}, "sites": [["In", "4a", 0, 0.178, 0], ["Al", "8b", 0.1717, 0.3368, 0.4945], ["N", "4a", 0, 0.2014, 0.5799], ["N", "8b", 0.185, 0.3514, 0.13]], "relaxed_in": "r²SCAN", "starting_structure": "a calculated one from the Materials Project"}, "ground_state": {"method": "r²SCAN", "program": "dft", "energy_above_hull_meV_per_atom": 7, "magnetic_order": "none"}, "run_times": {"this_property": ["r²SCAN single point with band energies (12 atoms, 72 k-points, bands at 72 k-points): 15 s on 4 vCPUs (Intel Xeon).", "r²SCAN single point with band energies, 5 runs (12 atoms, 72 k-points): from 11 s (bands at 269 k-points) to 20 s (bands at 320 k-points) on 16 vCPUs, summing to 76 s.", "BoltzTraP2, band interpolation and Boltzmann transport (12 atoms, 7 bands, 782 irreducible k-points): 41 s on 4 vCPUs (AMD EPYC).", "Together these used 24 vCPU-minutes."]}}